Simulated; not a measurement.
{"formula": "MgSi", "space_group": "Cmcm", "property": "orbital make-up of the electronic states", "method": {"name": "r²SCAN, with Löwdin's projections of the states", "program": "our DFT code", "known_error": "In our tests on 61 crystals, our DFT code and VASP agreed within 0.05 eV on a centre and 1 point on a share nine times in ten, but another choice of orbitals often changes a share by 10 to 60% of itself, and typically moves a centre by 0.1 eV, or by 0.3 for an early metal's d and 0.7 for a metal's p."}, "notes": ["Our DFT code projects the states on free atoms' orbitals, made orthogonal by Löwdin's method, and our own script averages over energy, so counts and shares are approximate.", "A shell's centre is the mean energy of the middle 80% of its filled states, over all its element's atoms, and its marks are the means around their 10% and 90% points. Its count includes its share of the bonds, so a formally empty shell has one too.", "Energies are from the Fermi level, and states are counted down to −17 eV. A shell may have gaps between its marks, so its centre is a mean and needn't be a level. Weight in a distant band can pull a mark far out, and the centre too.", "Densities of states are of both spins, and are converged to about 5%, except beside narrow peaks and in dips. Those at the Fermi level are averaged over about 0.1 eV, so beside a steep edge they take in its tail."], "caution": "Some of these results are doubtful; see the notes after them.", "structure": {"cell": {"a": 4.326, "b": 11.751, "c": 5.864}, "sites": [["Mg", "4c", 0, 0.0573, 0.25], ["Mg", "4c", 0, 0.7786, 0.25], ["Si", "8f", 0, 0.4008, 0.0478]], "relaxed_in": "r²SCAN", "starting_structure": "a calculated one from the Alexandria database"}, "values": {"filled_shells": {"Si 3p": {"electrons_per_atom": 3.6, "centre_eV": -3.75, "lower_mark_eV": -7.8, "upper_mark_eV": -1.1}}, "states_at_the_fermi_level_per_eV_per_atom": 0.28, "mean_states_per_eV_per_atom_in_ranges_from_the_fermi_level": {"−1.5 to 0 eV": 0.27, "−0.3 to 0 eV": 0.27, "0 to 0.3 eV": 0.28, "0 to 1.5 eV": 0.36}, "shares_at_the_fermi_level_percent": {"Si 3p": 47, "the rest": 53}, "states_at_the_fermi_level_per_eV_per_atom_of_its_element": {"Si 3p": 0.26}}, "ground_state": {"method": "r²SCAN", "program": "our DFT code", "energy_above_hull_meV_per_atom": 157, "magnetic_order": "none"}, "notes_on_the_results": {"notes": ["Within 1.5 eV of the Fermi level the density of states, per eV and atom and averaged over about 0.1 eV, is highest (0.47) at +1.20 eV. Within 1.5 eV of the Fermi level it is lowest (0.22) at −1.05 eV.", "The rest of the states lies in shells that aren't named, such as most elements' outer s, or in no orbital, as between the atoms. At the Fermi level it is so large that the named shells are a poor description. Most metals' empty p shells aren't projected on, so their neighbours' counts and shares take in part of that weight.", "The remaining notes are on the crystal's structure and ground state.", "Another structure of this formula, one built by analogy with a form of SrSi, in space group Pnma, lies 41 meV per atom below the crystal."]}, "run_times": {"this_property": ["Our DFT code, r²SCAN single point with density of states (8 atoms, 486 k-points, 2,816-point k-mesh for the density of states): 14 s on 16 vCPUs (AMD EPYC)."]}}